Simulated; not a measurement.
{"formula": "K2SrCdP2", "space_group": "Pmc2_1", "property": "effective masses", "method": {"name": "r²SCAN+rVV10 without spin–orbit coupling or phonons, as the bare bands' conductivity masses, averaged over each edge's carriers at 300 K", "program": "The DFT code and BoltzTraP2 26.3.1", "known_error": "In our tests against HSE06 with spin–orbit coupling, r²SCAN's mean masses were 8% off for the electrons of 12 semiconductors and 13% off for the holes of nine, which were mostly too light."}, "notes": ["A carrier's mass is the harmonic mean over directions.", "The distance to the next band is the least at one k-point, among the states within 0.1 eV of the edge.", "Coordinates of k are in the reciprocal axes of the conventional cell."], "caution": "Some of these results are doubtful; see the notes after them.", "structure": {"cell": {"a": 4.55, "b": 9.172, "c": 7.621}, "sites": [["K", "2a", 0, 0.1636, 0], ["K", "2b", 0.5, 0.0778, 0.3176], ["Sr", "2a", 0, 0.4472, 0.3489], ["Cd", "2b", 0.5, 0.3213, 0.6868], ["P", "2a", 0, 0.1849, 0.5935], ["P", "2b", 0.5, 0.3957, 0.0551]], "relaxed_in": "r²SCAN+rVV10", "starting_structure": "a calculated one, made by putting other elements into a structure from the Materials Project or the Crystallography Open Database and relaxing it with the learned potential PET-OMat"}, "values": {"electron_mass_mₑ": 0.19, "electron_masses_by_direction_mₑ": {"along a": 0.14, "along c": 0.22, "along b": 0.26}, "electron_density_of_states_mass_mₑ": 0.19, "effective_density_of_conduction_states_at_300_K_per_cm3": 2.1e+18, "conduction_bottom_at": "Γ", "distance_to_the_next_conduction_band_eV": 1.17, "hole_mass_mₑ": 1.2, "hole_masses_by_direction_mₑ": {"along a": 0.74, "along c": 0.98, "along b": 31}, "hole_density_of_states_mass_mₑ": 2.3, "effective_density_of_valence_states_at_300_K_per_cm3": 8.9e+19, "valence_top_at": "zone-boundary point k = (0, 0.5, 0)", "distance_to_the_next_valence_band_eV": 0.0}, "ground_state": {"method": "r²SCAN+rVV10", "program": "dft", "energy_above_hull_meV_per_atom": 0, "magnetic_order": "none"}, "notes_on_the_results": {"notes": ["HSE06 puts the valence top at Γ, so the holes' masses may differ from these.", "The remaining notes are on the crystal's structure and ground state.", "At its size, the gap in r²SCAN+rVV10 is typically 20 to 40% too narrow, by our tests, and can be under half the real one."]}, "run_times": {"this_property": ["r²SCAN+rVV10 single point with band energies, 6 runs (12 atoms, 72 k-points): from 14 s (bands at 40 k-points) to 49 s (bands at 249 k-points) on 16 vCPUs (Intel Xeon), summing to 3.5 min.", "BoltzTraP2, band interpolation and Boltzmann transport (12 atoms, 5 bands, 536 irreducible k-points): 8 s on 4 vCPUs (AMD EPYC).", "Together these used 56 vCPU-minutes."]}}